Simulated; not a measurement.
{"formula": "MgV3O8", "space_group": "C2/c", "property": "effective masses", "method": {"name": "r²SCAN+U without spin–orbit coupling or phonons, as the bare bands' conductivity masses, averaged over each edge's carriers at 300 K", "program": "The DFT code and BoltzTraP2 26.3.1"}, "notes": ["A carrier's mass is the harmonic mean over directions.", "The distance to the next band is the least at one k-point, among the states within 0.1 eV of the edge.", "The moments are held in their order, which a real crystal may have lost at 300 K. Another order, even of nearly the same energy, can halve or double a heavy mass.", "Values are capped at 50 mₑ. A heavier mass is only rough, and the interpolation's noise can make it far too light.", "These masses can depend strongly on the U, and with the same U two codes differed by a quarter in one of our tests. Real carriers in such a crystal may hop as small polarons, which are left out.", "The remaining notes are on the crystal's structure and ground state.", "r²SCAN+U can choose the wrong magnetic order, or give one to a crystal that really has none.", "A U can give moments to a compound with one d electron that really has none, as it does the metal SrVO₃, and VO₂, whose ions really pair."], "caution": "Some of these results are doubtful; see the notes after them.", "values": {"electron_mass_mₑ": 14, "electron_masses_by_direction_mₑ": {"at 2° from [101]": 12, "at 18° from [10−1]": 13, "along b": 18}, "electron_density_of_states_mass_mₑ": 14, "effective_density_of_conduction_states_at_300_K_per_cm3": 1.3e+21, "conduction_bottom_at": "Γ", "distance_to_the_next_conduction_band_of_its_spin_eV": 0.0, "hole_mass_mₑ": 5.2, "hole_masses_by_direction_mₑ": {"along a": 3.3, "along b": 3.8, "normal to the ab plane": "over 50"}, "hole_density_of_states_mass_mₑ": 4.6, "effective_density_of_valence_states_at_300_K_per_cm3": 2.5e+20, "valence_top_at": "Γ", "distance_to_the_next_valence_band_of_its_spin_eV": 0.03}, "structure": {"cell": {"a": 10.349, "b": 8.544, "c": 13.737, "beta": 101.5}, "sites": [["Mg", "8f", 0.216, 0.0647, 0.3516], ["V", "8f", 0.0161, 0.2569, 0.8882], ["V", "8f", 0.079, 0.2504, 0.1452], ["V", "8f", 0.2206, 0.4287, 0.3681], ["O", "8f", 0.0737, 0.2668, 0.0202], ["O", "8f", 0.079, 0.417, 0.8451], ["O", "8f", 0.0795, 0.0977, 0.8521], ["O", "8f", 0.0874, 0.2526, 0.344], ["O", "8f", 0.1559, 0.2504, 0.6422], ["O", "8f", 0.1627, 0.0813, 0.1846], ["O", "8f", 0.1646, 0.4055, 0.1973], ["O", "8f", 0.2478, 0.0571, 0.5117]], "relaxed_in": "r²SCAN+U (U = 1 eV on V)", "starting_structure": "a calculated one from the Alexandria database"}, "ground_state": {"method": "r²SCAN+U", "program": "dft", "energy_above_hull_meV_per_atom": 4, "magnetic_order": "antiferromagnetic", "kind_of_order_is_decided_in_this_method": false}, "notes_on_the_results": {"notes": ["Holes, whose edge lies at Γ: 3.26 mₑ along a, 3.75 along b and 2100 normal to the ab plane, with a harmonic mean of 5.23. Their density-of-states mass, with all bands and valleys, is 4.60 mₑ. At the edge's own wavevector, the next band of its spin lies 0.07 eV lower. Among the states within 0.1 eV of the edge, that vertical distance falls to about 0.03 eV.", "The gap of these bands, 1.62 eV, is well under HSE06's, 2.94, but HSE06 can overstate the gaps of such compounds, so either may be the nearer.", "The remaining notes are on the crystal's structure and ground state.", "The magnetic order is undecided, since the lowest states are too close to rank with confidence.", "The gap depends on the order: in r²SCAN+U and on the same k-points, another state, with a net moment of 1.0 μB per formula unit, has a gap that is 0.06 eV narrower."], "on_the_method": {"known_error": "We have no test on magnets or on bands as narrow as its electrons' and holes', whose masses depend strongly on the functional and the U, and whose real carriers often hop as small polarons."}}, "run_times": {"this_property": ["r²SCAN+U single point with band energies, 6 runs (48 atoms, 72 k-points, spin-polarised): from 69 s (bands at 1 k-point) to 6.6 min (bands at 320 k-points) on 16 vCPUs (AMD EPYC), summing to 24 min.", "BoltzTraP2, band interpolation and Boltzmann transport (48 atoms, 20 bands, 268 irreducible k-points): 5 s on 4 vCPUs (AMD EPYC).", "Together these used 6.3 vCPU-hours."]}}